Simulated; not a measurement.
{"formula": "C11H13NO3S", "space_group": "P-1", "property": "orbital make-up of the electronic states", "method": {"name": "r²SCAN+rVV10, with Löwdin's projections of the states", "program": "our DFT code", "known_error": "In our tests on 61 crystals, our DFT code and VASP agreed within 0.05 eV on a centre and 1 point on a share nine times in ten, but another choice of orbitals often changes a share by 10 to 60% of itself, and typically moves a centre by 0.1 eV, or by 0.3 for an early metal's d and 0.7 for a metal's p."}, "notes": ["Our DFT code projects the states on free atoms' orbitals, made orthogonal by Löwdin's method, and our own script averages over energy, so counts and shares are approximate.", "A shell's centre is the mean energy of the middle 80% of its filled states, over all its element's atoms, and its marks are the means around their 10% and 90% points. Its count includes its share of the bonds, so a formally empty shell has one too.", "Energies are from the valence-band top, and states are counted down to −12 eV. A shell may have gaps between its marks, so its centre is a mean and needn't be a level. Weight in a distant band can pull a mark far out, and the centre too.", "The shares of the highest filled and the lowest empty state are means over any states that are degenerate with them. Those within 0.3 eV can differ, since a flatter band nearby can outweigh that state.", "The rest of the states lies in shells that aren't named, such as most elements' outer s, or in no orbital, as between the atoms.", "The remaining notes are on the crystal's structure and ground state.", "In a crystal of molecules, the gap in r²SCAN+rVV10 was typically 35 to 45% narrower than by G₀W₀ in our tests."], "caution": "Some of these results are doubtful; see the notes after them.", "values": {"filled_shells": {"C 2p": {"electrons_per_atom": 2.7, "centre_eV": -4.66, "lower_mark_eV": -8.9, "upper_mark_eV": -1.0}, "H 1s": {"electrons_per_atom": 0.7, "centre_eV": -5.28, "lower_mark_eV": -9.6, "upper_mark_eV": -2.3}, "O 2p": {"electrons_per_atom": 4.3, "centre_eV": -4.16, "lower_mark_eV": -8.2, "upper_mark_eV": -1.2}, "N 2p": {"electrons_per_atom": 3.7, "centre_eV": -5.97, "lower_mark_eV": -10.2, "upper_mark_eV": -1.1}, "S 3p": {"electrons_per_atom": 4.3, "centre_eV": -1.06, "lower_mark_eV": -4.9, "upper_mark_eV": -0.1}}, "shares_within_0.3_eV_of_the_valence_band_top_percent": {"S 3p": 63, "C 2p": 25, "O 2p": 4, "N 2p": 3, "H 1s": 2, "the rest": 2}, "shares_within_0.3_eV_of_the_conduction_band_bottom_percent": {"C 2p": 52, "O 2p": 19, "S 3p": 17, "N 2p": 4, "H 1s": 2, "the rest": 6}, "shares_of_the_highest_filled_state_percent": {"S 3p": 74, "C 2p": 18, "O 2p": 3, "N 2p": 2, "H 1s": 2, "the rest": 1}, "shares_of_the_lowest_empty_state_percent": {"C 2p": 54, "S 3p": 16, "O 2p": 16, "N 2p": 4, "H 1s": 3, "the rest": 7}}, "structure": {"cell": {"a": 6.579, "b": 7.368, "c": 11.702, "alpha": 85.15, "beta": 80.24, "gamma": 76.38}, "sites": [["C", "2i", 0.008, 0.4724, 0.3312], ["C", "2i", 0.0946, 0.5866, 0.8474], ["C", "2i", 0.091, 0.0441, 0.7661], ["C", "2i", 0.1023, 0.2946, 0.123], ["C", "2i", 0.1416, 0.4966, 0.743], ["C", "2i", 0.188, 0.794, 0.0995], ["C", "2i", 0.2039, 0.3491, 0.3033], ["C", "2i", 0.2511, 0.2607, 0.1984], ["C", "2i", 0.303, 0.8708, 0.596], ["C", "2i", 0.3542, 0.3137, 0.3898], ["C", "2i", 0.4218, 0.7152, 0.0941], ["H", "2i", 0.0271, 0.4547, 0.5886], ["H", "2i", 0.0029, 0.0275, 0.6081], ["H", "2i", 0.103, 0.6871, 0.0898], ["H", "2i", 0.1406, 0.2263, 0.0409], ["H", "2i", 0.1531, 0.9071, 0.0343], ["H", "2i", 0.2106, 0.5627, 0.9058], ["H", "2i", 0.2933, 0.4008, 0.7197], ["H", "2i", 0.2926, 0.2407, 0.4687], ["H", "2i", 0.4032, 0.165, 0.1766], ["H", "2i", 0.3851, 0.4435, 0.4148], ["H", "2i", 0.4507, 0.5996, 0.1583], ["H", "2i", 0.4882, 0.6629, 0.0081], ["H", "2i", 0.5035, 0.8213, 0.1102], ["O", "2i", 0.112, 0.8668, 0.2138], ["O", "2i", 0.2167, 0.0222, 0.833], ["O", "2i", 0.4497, 0.8031, 0.6611], ["N", "2i", 0.1286, 0.9846, 0.6527], ["S", "2i", 0.3171, 0.8272, 0.4569]], "relaxed_in": "r²SCAN+rVV10", "starting_structure": "a measured one from the Crystallography Open Database"}, "ground_state": {"method": "r²SCAN+rVV10", "program": "our DFT code", "energy_above_hull_meV_per_atom": 185, "magnetic_order": "none"}, "notes_on_the_results": {"notes": ["What a shell has below the lowest energy that is counted, as in the 2s bands of N, O and F, is left out, so its count can be short. That limit may run through a band here, so the marks and centres of N 2p may depend on it.", "The remaining notes are on the crystal's structure and ground state.", "Its volume ends 13% smaller and its cell's b ends 7% shorter than in the measured structure from which it began. The calculation leaves out thermal and zero-point expansion."]}, "run_times": {"this_property": ["Our DFT code, r²SCAN+rVV10 single point with density of states (58 atoms, 48 k-points, 360-point k-mesh for the density of states): 2.1 min on 16 vCPUs (Intel Xeon)."]}}